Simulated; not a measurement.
{"formula": "TiCrB2", "space_group": "Amm2", "property": "orbital make-up of the electronic states", "method": {"name": "r²SCAN, with Löwdin's projections of the states", "program": "our DFT code", "known_error": "In our tests on 61 crystals, our DFT code and VASP agreed within 0.05 eV on a centre and 1 point on a share nine times in ten, but another choice of orbitals often changes a share by 10 to 60% of itself, and typically moves a centre by 0.1 eV, or by 0.3 for an early metal's d and 0.7 for a metal's p."}, "notes": ["Our DFT code projects the states on free atoms' orbitals, made orthogonal by Löwdin's method, and our own script averages over energy, so counts and shares are approximate.", "A shell's centre is the mean energy of the middle 80% of its filled states, over all its element's atoms, and its marks are the means around their 10% and 90% points. Its count includes its share of the bonds, so a formally empty shell has one too.", "Energies are from the Fermi level, and states are counted down to −17 eV. A shell may have gaps between its marks, so its centre is a mean and needn't be a level. Weight in a distant band can pull a mark far out, and the centre too.", "Densities of states are of both spins, and are converged to about 5%, except beside narrow peaks and in dips. Those at the Fermi level are averaged over about 0.1 eV, so beside a steep edge they take in its tail.", "The rest of the states lies in shells that aren't named, such as most elements' outer s, or in no orbital, as between the atoms. Most metals' empty p shells aren't projected on, so their neighbours' counts and shares take in part of that weight.", "The remaining notes are on the crystal's structure and ground state.", "r²SCAN puts the magnetic metals Cr, Fe and Co too low in energy beside many of their compounds, so one that has been made can seem unstable, most of all where that element is among its competing phases."], "values": {"filled_shells": {"Ti 3d": {"electrons_per_atom": 2.9, "centre_eV": -2.63, "lower_mark_eV": -6.5, "upper_mark_eV": -0.8}, "Cr 3d": {"electrons_per_atom": 5.2, "centre_eV": -2.27, "lower_mark_eV": -5.5, "upper_mark_eV": -0.6}, "B 2p": {"electrons_per_atom": 2.6, "centre_eV": -4.46, "lower_mark_eV": -8.8, "upper_mark_eV": -2.1}}, "states_at_the_fermi_level_per_eV_per_atom": 0.17, "mean_states_per_eV_per_atom_in_ranges_from_the_fermi_level": {"−1.5 to 0 eV": 0.43, "−0.3 to 0 eV": 0.23, "0 to 0.3 eV": 0.16, "0 to 1.5 eV": 0.56}, "shares_at_the_fermi_level_percent": {"Cr 3d": 67, "Ti 3d": 24, "B 2p": 7, "the rest": 2}, "states_at_the_fermi_level_per_eV_per_atom_of_its_element": {"Ti 3d": 0.16, "Cr 3d": 0.45, "B 2p": 0.022}}, "structure": {"cell": {"a": 2.985, "b": 3.035, "c": 8.15}, "sites": [["Ti", "2a", 0, 0, 0], ["Cr", "2b", 0.5, 0, 0.294], ["B", "2a", 0, 0, 0.7149], ["B", "2b", 0.5, 0, 0.5973]], "relaxed_in": "r²SCAN", "starting_structure": "a guess, made by putting other elements into another crystal's structure, and relaxing or resizing it with learned potentials"}, "ground_state": {"method": "r²SCAN", "program": "our DFT code", "energy_above_hull_meV_per_atom": 114, "magnetic_order": "none"}, "notes_on_the_results": {"notes": ["Within 1.5 eV of the Fermi level the density of states, per eV and atom and averaged over about 0.1 eV, is highest (1.07) at +1.35 eV. Within 1.5 eV of the Fermi level it is lowest (0.14) at +0.10 eV."]}, "run_times": {"this_property": ["Our DFT code, r²SCAN single point with density of states (4 atoms, 12×12×12 k-mesh, 11,638-point k-mesh for the density of states): 9 s on 16 vCPUs (AMD EPYC)."]}}